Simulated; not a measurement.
{"film": "amorphous La₂Hf₂O₇", "guest": "Ge", "method": "Plane-wave PAW DFT in our DFT code, at Γ, in fixed periodic cells with one added atom of the guest. Many starts were proposed by a learned potential, and r²SCAN found every structure here, with a cutoff of 330 eV, coarse grids and a held total spin. Energies are single points at those structures, with a free spin and the program's search for lower electronic states, in r²SCAN, r²SCAN+rVV10 and PBEsol at 570 eV, and in HSE06 and DD-PBE0 at 510 eV. (The cutoffs are smooth, and the program's warnings quote their upper ends, 10% higher.) Another method may prefer another site, spin or path than r²SCAN's. DD-PBE0 is PBE0 with 1/ε∞ of exact exchange, here 0.24. A full shell with a wide gap was tested for a magnetic state only in r²SCAN. There is no spin–orbit coupling, and no thermal or zero-point term. A cell's highest filled and lowest empty Kohn–Sham levels are given where they lie at the guest, shifted for its images, which can put them outside the gap.", "cells": "The film is modelled by 6 periodic cells, with no surface, which were chosen from 8 for a low energy and a wide gap. First the learned potential PET-MAD-S 1.6 quenched them from the melt at a median rate of about 80 K/ps, with springs to keep hot anions from pairing. r²SCAN, in an earlier build of our DFT code, then aged each by keeping whichever of over 100 local disturbances lowered it, and r²SCAN+rVV10 relaxed it to zero stress. This record uses 2 of them.", "check_against_measurements": "We found no measured energy of solution or charge level to check these against. Ten ions' bonds in silica, two silicate glasses and As₂Se₃ were a mean of 3.7% from those in X-ray absorption, and mostly too long, which missed our mark of 3%. The measured ions have compensating charges nearby, which these lack, and six are in a glass of another composition.", "known_errors": "Cells scatter by a median 0.14 eV, and in 10 trials another seed's first search moved the stablest energy by a mean of 0.15 eV (each about 6% of a typical one), and at worst by 0.65 eV. In cells four times as large, 9 energies at charge +1 moved by a mean of 0.02 eV (about 1%), 16 at +2 by 0.10 eV (2%), and 10 at higher charges by 0.25 eV (5%), and at worst by 0.53 eV. About a tenth of charged sites have a potential that is centred away from the guest, and can be further off. VASP's r²SCAN, at the same structures, differed from 21 energies of solution by a mean of 0.04 eV (1.5%). A search twice as hard found a site over 0.1 eV lower for 16 of 81 charges, and ended that much higher for 3. Real films have rarer and deeper sites, and other defects, than a few small cells do, and their density may differ.", "film_alone": {"atoms_in_a_cell": {"Hf": 20, "La": 20, "O": 70}, "density_g_per_cm3": 7.73, "r²SCAN_permittivity_at_Γ_as_a_median_of_three_cells": {"static": 21.91, "optical": 4.13}, "gap_at_Γ_eV": {"r²SCAN": 4.1, "r²SCAN+rVV10": 4.03, "PBEsol": 3.6, "HSE06": 5.19, "DD-PBE0": 5.84}}, "definitions": "An energy of solution is that of moving one atom from its own crystal (diamond-type Ge, relaxed in each semilocal method on a dense mesh), or from the vacuum, to the lowest site found in a cell. Any electrons go to or from the middle of that method's gap. A real contact sets another Fermi level, and each eV higher adds the charge × 1 eV, so a negative energy needn't mean that the metal dissolves. A charge is the whole cell's, and needn't be the guest's oxidation state. Its images are corrected by Kumagai and Oba's scheme. Charges from 0 to +4 were tried. A learned potential relaxed over 100 starts in a cell, in its voids and its bonds, and at each charge r²SCAN relaxed the lowest few and some others. In cell 1 r²SCAN also started from low sites found there for Co, Be and Cu. In cell 2 r²SCAN also started from low sites found there for W and Cr. The guest replaces no atom, so a slow reaction with the film could end lower. A charge has values only if r²SCAN leaves no loose electron, hole or spin in the film in at least half of the cells, though the film's own bonds may take up or give a pair of electrons. A level under 0 or over the gap lies in a band. Two of the film's atoms count as bonded up to 0.33 Å over their covalent radii's sum, unless both are Si, Ge, B or P and they share two or more N, O or C neighbours. A bond is listed as broken or made only if their distance also changes by over 0.5 Å, and a metal's contacts with metals, Si or Ge aren't listed.", "stablest_charge_at_mid-gap": {"r²SCAN": "+2", "r²SCAN+rVV10": "+2", "PBEsol": "+2", "HSE06": "+2", "DD-PBE0": "+2"}, "its_mean_energy_of_solution_eV": {"from_its_crystal": {"r²SCAN": 0.32, "r²SCAN+rVV10": 0.03, "PBEsol": 0.07}, "from_the_free_atom": {"r²SCAN": -3.56, "r²SCAN+rVV10": -4.03, "PBEsol": -4.08, "HSE06": -3.73, "DD-PBE0": -3.74}}, "references'_moments_μB": {"the_free_atom": 2.0}, "mean_charge_levels_over_the_valence_edge_eV": {"r²SCAN": {"+4/+2": 1.76, "+2/0": 3.03}, "r²SCAN+rVV10": {"+4/+2": 1.74, "+2/0": 3.01}, "PBEsol": {"+4/+2": 1.48, "+2/0": 2.76}, "HSE06": {"+4/+2": 2.54, "+2/0": 3.81}, "DD-PBE0": {"+4/+2": 2.86, "+2/0": 4.14}}, "methods_agree_on": {"the_stablest_charge": true, "the_sign_from_its_crystal": true, "the_sign_from_the_free_atom": true}, "by_charge": {"0": {"mean_from_its_crystal_eV": {"r²SCAN": 2.26, "r²SCAN+rVV10": 2.01, "PBEsol": 1.99}, "mean_from_the_free_atom_eV": {"r²SCAN": -1.61, "r²SCAN+rVV10": -2.04, "PBEsol": -2.16, "HSE06": -1.29, "DD-PBE0": -1.31}, "r²SCAN_lowest_sites": {"cell 1": {"from_its_crystal_eV": 2.21, "film's_bonds_changed": {"broken": {"La–O": 3}, "made": {"La–O": 4}}, "neighbours_Å": "O 1.94, O 1.95, La 3.09, La 3.11", "guest's_Bader_charge_e": 0.17, "cell's_moment_μB": 0, "highest_filled_level": {"over_the_film's_valence_edge_eV": 2.7, "share_on_the_guest": 0.47}, "atoms_within_3.6_Å_of_the_guest_xyz": "O -0.12 0.10 1.93; O 0.85 -1.75 0.01; La 2.77 1.37 -0.07; La -2.47 -0.33 1.83; La -0.93 2.55 -1.50; La 1.09 -1.95 2.46; O -3.13 -1.16 -0.27; O 3.13 -0.67 1.13; La -0.42 -2.84 -1.85; O -0.60 3.38 0.79; O -1.63 -1.07 -2.97"}, "cell 2": {"from_its_crystal_eV": 2.32, "film's_bonds_changed": {"broken": {"Hf–O": 2, "La–O": 17}, "made": {"Hf–O": 1, "La–O": 19}}, "neighbours_Å": "O 1.95, O 1.98, Hf 3.02, Hf 3.45", "guest's_Bader_charge_e": 0.27, "cell's_moment_μB": 0, "highest_filled_level": {"over_the_film's_valence_edge_eV": 2.52, "share_on_the_guest": 0.38}, "atoms_within_3.6_Å_of_the_guest_xyz": "O -1.80 -0.76 0.09; O 0.59 0.60 1.79; O 1.42 1.56 -1.72; Hf -0.60 2.09 -2.10; O 2.96 -0.65 -0.31; Hf 1.08 -1.25 2.56; O -1.10 0.25 -2.92; La -0.85 3.04 1.00; O -0.89 -1.86 2.60; O -2.31 2.26 -0.80; Hf -2.65 -0.75 1.94; Hf 2.59 0.01 -2.18; La -0.81 -2.16 -2.49; O 1.60 -1.91 -2.35; Hf 2.03 -2.74 -0.50"}}}, "+1": {"mean_from_its_crystal_eV": {"r²SCAN": 1.43, "r²SCAN+rVV10": 1.15, "PBEsol": 1.29}, "mean_from_the_free_atom_eV": {"r²SCAN": -2.45, "r²SCAN+rVV10": -2.91, "PBEsol": -2.86, "HSE06": -2.31, "DD-PBE0": -2.33}, "r²SCAN_lowest_sites": {"cell 1": {"from_its_crystal_eV": 1.34, "charge_correction_in_that_eV": 0.08, "film's_bonds_changed": {"broken": {"La–O": 3}, "made": {"La–O": 4}}, "neighbours_Å": "O 1.87, O 1.87, La 3.11, La 3.27", "guest's_Bader_charge_e": 0.65, "cell's_moment_μB": 1.0, "guest's_Hirshfeld_moment_μB": 0.47, "highest_filled_level": {"over_the_film's_valence_edge_eV": 1.96, "share_on_the_guest": 0.5}, "lowest_empty_level": {"over_the_film's_valence_edge_eV": 3.25, "share_on_the_guest": 0.44}, "atoms_within_3.6_Å_of_the_guest_xyz": "O 0.81 -1.68 -0.02; O -0.13 0.15 1.85; La 2.77 1.43 -0.09; La -2.57 -0.25 1.90; O -3.09 -0.96 -0.28; La -0.98 2.67 -1.61; La 1.07 -1.93 2.45; O 3.11 -0.61 1.11; La -0.42 -2.81 -1.92; O -1.59 -0.92 -2.92; O -0.62 3.44 0.74; O 1.40 3.11 -1.15"}, "cell 2": {"from_its_crystal_eV": 1.52, "charge_correction_in_that_eV": 0.02, "film's_bonds_changed": {"broken": {"Hf–O": 2, "La–O": 18}, "made": {"Hf–O": 1, "La–O": 18}}, "neighbours_Å": "O 1.87, O 1.90, La 3.39, Hf 3.40", "guest's_Bader_charge_e": 0.71, "cell's_moment_μB": 1.0, "guest's_Hirshfeld_moment_μB": 0.38, "highest_filled_level": {"over_the_film's_valence_edge_eV": 2.16, "share_on_the_guest": 0.39}, "lowest_empty_level": {"over_the_film's_valence_edge_eV": 3.27, "share_on_the_guest": 0.35}, "atoms_within_3.6_Å_of_the_guest_xyz": "O -1.75 -0.63 0.16; O 0.60 0.61 1.69; O 1.36 1.67 -1.66; O 2.90 -0.57 -0.28; O -1.10 0.35 -2.92; Hf 1.08 -1.14 2.72; Hf -0.62 2.23 -2.17; O -2.23 2.31 -0.80; O -0.90 -1.74 2.68; Hf 2.56 0.12 -2.16; O 1.60 -1.82 -2.32; La -0.81 -2.11 -2.53; Hf -2.67 -0.63 2.00; Hf 2.06 -2.66 -0.49; O 1.67 -2.65 1.54; La -0.89 3.26 0.99; O 0.08 -3.46 -0.70"}}}, "+2": {"mean_from_its_crystal_eV": {"r²SCAN": 0.32, "r²SCAN+rVV10": 0.03, "PBEsol": 0.07}, "mean_from_the_free_atom_eV": {"r²SCAN": -3.56, "r²SCAN+rVV10": -4.03, "PBEsol": -4.08, "HSE06": -3.73, "DD-PBE0": -3.74}, "r²SCAN_lowest_sites": {"cell 1": {"from_its_crystal_eV": 0.18, "charge_correction_in_that_eV": 0.28, "film's_bonds_changed": {"broken": {"Hf–O": 1, "La–O": 8}, "made": {"Hf–O": 1, "La–O": 6}}, "neighbours_Å": "O 1.86, O 1.92, O 1.96, La 3.35", "guest's_Bader_charge_e": 1.27, "cell's_moment_μB": 0, "highest_filled_level": {"over_the_film's_valence_edge_eV": 0.18, "share_on_the_guest": 0.4}, "atoms_within_3.6_Å_of_the_guest_xyz": "O 0.68 1.58 -0.72; O -1.46 -0.09 -1.24; O -1.30 0.91 1.15; O 1.49 0.52 2.41; Hf -2.83 -0.53 0.18; O -1.79 -2.14 0.91; O 3.04 -0.05 -0.19; La 0.96 2.66 1.62; La 0.79 -3.14 -0.86; La -0.67 1.35 -3.01; Hf 2.71 1.63 -1.32; Hf 3.06 -0.50 1.80"}, "cell 2": {"from_its_crystal_eV": 0.46, "charge_correction_in_that_eV": 0.2, "film's_bonds_changed": {"broken": {"La–O": 7}, "made": {"Hf–O": 2, "La–O": 5}}, "neighbours_Å": "O 1.81, O 1.88, O 2.06, La 3.09", "guest's_Bader_charge_e": 1.29, "cell's_moment_μB": 0, "highest_filled_level": {"over_the_film's_valence_edge_eV": 0.24, "share_on_the_guest": 0.35}, "atoms_within_3.6_Å_of_the_guest_xyz": "O 0.35 -1.63 -0.70; O 0.45 0.85 -1.61; O 1.76 0.58 0.89; O -2.46 0.82 -1.13; La -2.37 -0.14 1.97; O -1.82 -2.29 1.34; O -1.69 2.23 1.74; Hf -1.33 1.21 -2.78; La 2.83 1.28 -1.22; La 2.25 -2.56 0.37; O 2.89 -0.96 -1.79; La 1.02 -1.19 -3.16; O -1.45 -0.83 -3.13"}}}, "+3": {"mean_from_its_crystal_eV": {"r²SCAN": 1.39, "r²SCAN+rVV10": 1.07, "PBEsol": 1.25}, "mean_from_the_free_atom_eV": {"r²SCAN": -2.49, "r²SCAN+rVV10": -2.99, "PBEsol": -2.9, "HSE06": -2.78, "DD-PBE0": -2.79}, "r²SCAN_lowest_sites": {"cell 1": {"from_its_crystal_eV": 1.28, "charge_correction_in_that_eV": 0.67, "film's_bonds_changed": {"broken": {"La–O": 3}, "made": {"La–O": 3}}, "neighbours_Å": "O 1.80, O 1.86, O 1.94, O 1.95, La 3.39", "guest's_Bader_charge_e": 1.79, "cell's_moment_μB": 1.0, "guest's_Hirshfeld_moment_μB": 0.38, "highest_filled_level": {"over_the_film's_valence_edge_eV": 0.78, "share_on_the_guest": 0.37}, "lowest_empty_level": {"over_the_film's_valence_edge_eV": 2.26, "share_on_the_guest": 0.36}, "atoms_within_3.6_Å_of_the_guest_xyz": "O 0.70 1.43 -0.84; O -1.41 0.78 0.93; O 1.11 -0.04 1.59; O -1.35 -0.37 -1.35; Hf -2.83 -0.75 0.00; O -1.75 -2.38 0.72; La 1.07 2.55 1.50; O 3.27 0.09 -0.33; La 0.63 -3.17 -1.04; Hf 2.98 -0.94 1.39; La -0.70 1.12 -3.19; Hf 2.72 1.58 -1.53"}, "cell 2": {"from_its_crystal_eV": 1.49, "charge_correction_in_that_eV": 0.45, "film's_bonds_changed": {"broken": {"Hf–O": 2, "La–O": 19}, "made": {"Hf–O": 1, "La–O": 18}}, "neighbours_Å": "O 1.79, O 1.80, O 1.83", "guest's_Bader_charge_e": 1.72, "cell's_moment_μB": 1.0, "guest's_Hirshfeld_moment_μB": 0.36, "highest_filled_level": {"over_the_film's_valence_edge_eV": 0.43, "share_on_the_guest": 0.34}, "lowest_empty_level": {"over_the_film's_valence_edge_eV": 1.76, "share_on_the_guest": 0.36}, "atoms_within_3.6_Å_of_the_guest_xyz": "O 0.46 0.69 1.58; O -1.78 -0.25 0.02; O 0.56 1.25 -1.22; O 2.46 -0.59 -0.30; Hf 0.85 -1.11 2.68; Hf 2.22 0.12 -2.21; O 1.24 -1.79 -2.35; O -1.14 -1.61 2.52; Hf 1.75 -2.69 -0.54; O 1.37 -2.62 1.48; O -1.46 0.45 -3.00; Hf -1.07 2.37 -2.29; Hf -2.88 -0.52 1.91; O -0.23 -3.42 -0.75; La -1.13 -2.11 -2.66"}}}, "+4": {"mean_from_its_crystal_eV": {"r²SCAN": 0.91, "r²SCAN+rVV10": 0.58, "PBEsol": 0.69}, "mean_from_the_free_atom_eV": {"r²SCAN": -2.97, "r²SCAN+rVV10": -3.48, "PBEsol": -3.46, "HSE06": -3.63, "DD-PBE0": -3.63}, "r²SCAN_lowest_sites": {"cell 1": {"from_its_crystal_eV": 0.19, "charge_correction_in_that_eV": 0.96, "film's_bonds_changed": {"broken": {"Hf–O": 1, "La–O": 2}, "made": {"La–O": 2}}, "neighbours_Å": "O 1.73, O 1.74, O 1.77, O 1.77", "guest's_Bader_charge_e": 2.41, "cell's_moment_μB": 0, "atoms_within_3.6_Å_of_the_guest_xyz": "O -1.63 0.58 0.05; O 1.23 1.23 0.06; O 0.61 -0.90 1.40; O -0.05 -1.09 -1.40; Hf 2.56 0.22 1.68; La 1.57 -2.65 -0.46; La -0.42 3.23 0.10; La -2.43 -0.74 -2.22; O -0.05 2.77 -2.27"}, "cell 2": {"from_its_crystal_eV": 1.63, "charge_correction_in_that_eV": 1.0, "film's_bonds_changed": {"broken": {"Hf–O": 1, "La–O": 9}, "made": {"Hf–O": 3, "La–O": 8}}, "neighbours_Å": "O 1.81, O 1.86, O 1.87, O 1.91, O 1.97", "guest's_Bader_charge_e": 2.43, "cell's_moment_μB": 0, "atoms_within_3.6_Å_of_the_guest_xyz": "O -1.51 -0.16 -0.99; O 1.06 -1.32 -0.76; O -0.45 1.11 1.43; O 0.99 1.49 -0.65; O -0.23 -1.45 1.32; La -2.88 0.66 1.12; Hf 0.62 -3.09 0.38; La 2.43 0.10 -2.14; O -2.15 2.37 -0.73; La 0.66 -0.05 3.27"}}}}, "doubts": ["Some of these results are doubtful; see the notes after them."], "notes_on_the_results": {"doubts": ["At charge +1 in cell 2, the charge may only just stay at the guest, as it didn't in the search's first look, which can have been at another site.", "At charge +4 in cell 2, the film ends 0.08 eV lower in r²SCAN once the guest is taken out again, and that gain isn't counted."]}, "run_times": ["the guest's starting places, by geometry alone, 2 runs: 6 to 7 s each on 4 vCPUs (AMD EPYC 9755).", "relaxations with a learned potential, and not DFT, 20 runs (111 atoms): 6 to 26 s each on one shared H100.", "relaxations at each charge, in r²SCAN at the searches' cutoff, in our DFT code, 2 runs (111 atoms): 170 to 215 s each on one H100.", "relaxations at each charge, in r²SCAN at the searches' cutoff, in our DFT code, 11 runs (111 atoms): 443 to 2,400 s each on 4 vCPUs (AMD EPYC 9755).", "single points in r²SCAN, then r²SCAN+rVV10, then PBEsol, with the search for lower states, in our DFT code, 12 runs (110 to 111 atoms): 215 to 926 s each on 8 vCPUs (AMD EPYC 9755, Intel Xeon).", "single points in HSE06, then DD-PBE0, with the search for lower states, in our DFT code, 12 runs (110 to 111 atoms): 18 to 50 s each on one H100.", "relaxations of the film with the guest taken out, in r²SCAN at the searches' cutoff, in our DFT code, 6 runs (110 atoms): 368 to 1,475 s each on 4 vCPUs (AMD EPYC 9755).", "single points in r²SCAN, with the search for lower states, in our DFT code, 6 runs (110 atoms): 157 to 763 s each on 8 vCPUs (AMD EPYC 9755).", "the free atom in r²SCAN, in our DFT code (1 atoms): 193 s on 8 vCPUs (AMD EPYC).", "the free atom in r²SCAN+rVV10, in our DFT code (1 atoms): 156 s on 8 vCPUs (AMD EPYC).", "the free atom in PBEsol, in our DFT code (1 atoms): 48 s on 8 vCPUs (AMD EPYC).", "the free atom in HSE06, in our DFT code (1 atoms): 116 s on 8 vCPUs (AMD EPYC).", "the free atom in DD-PBE0, in our DFT code (1 atoms): 93 s on 8 vCPUs (AMD EPYC).", "the guest's own crystal, relaxed in r²SCAN, in our DFT code (2 atoms): 9 s on 8 vCPUs (AMD EPYC).", "the guest's own crystal, relaxed in r²SCAN+rVV10, in our DFT code (2 atoms): 16 s on 8 vCPUs (AMD EPYC).", "the guest's own crystal, relaxed in PBEsol, in our DFT code (2 atoms): 8 s on 8 vCPUs (AMD EPYC)."]}